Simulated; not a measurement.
{"reaction": "SnCl2(C2H4) → SnCl2 + C2H4", "what": "Loss of C2H4 from dichloro(ethylene)tin as a neutral molecule, in the gas", "ligands": {"C2H4": "ethylene"}, "about": "Each species is calculated as one uncharged molecule in vacuum, in its lowest form found, whatever its form in a real solid, liquid or vapour. Molecules are chosen to fill series, and some have never been made.", "series": ["Loss of C2H4 from MCl2(C2H4) as a neutral molecule, in the gas", "Loss of L from SnCl2L as a neutral molecule, in the gas"], "method": {"program": "The DFT code, in Gaussian basis sets, with all electrons and scalar relativity (X2C).", "structures": "Shapes, conformers and spins were searched with the learned potential OrbMol-v2. The lowest few of each spin were then relaxed in PBE0-D3(BJ), which also gave the harmonic vibrations. That used x2c-TZVPPall on C and H, and the energies' basis on other atoms.", "energies": "Single points on those structures, each with a search for lower electronic states, in x2c-TZVPPall (quadruple zeta from K on) with added diffuse functions, and with no counterpoise correction. Open shells are unrestricted, and so is a singlet where that lowers it. Each species has the spin that is lowest in ωB97M-V, which is the main method. ωB97M(2) is a double hybrid.", "CCSD(T)": "On restricted Hartree–Fock orbitals, in x2c-TZVPPall, plus MP2's change on going to x2c-QZVPPall with added diffuse functions. Hf to Hg instead have cc-pwCVTZ-PP and cc-pwCVQZ-PP, with core potentials. The valence is correlated, with any shells just under it, and the rest is frozen. It isn't extrapolated to a complete basis.", "thermal_terms": "An ideal gas at 1 bar, of rigid rotors with PBE0-D3(BJ)'s unscaled harmonic vibrations. The entropy of modes under about 100 cm⁻¹ is damped by Grimme's formula. Only one conformer counts, so entropies and free energies of floppy molecules are rough. All the methods share these terms, and the spin–orbit shift.", "charges_and_bond_orders": "Intrinsic charges and spin populations come from the DFT code's own form of intrinsic atomic orbitals, and bond orders are Wiberg–Mayer indices in similar orbitals.", "spin_orbit_coupling": "Its shift is that of self-consistent two-component PBE0, in a triple-zeta basis with spin–orbit core potentials on heavy atoms. A light degenerate radical has its first-order lowering instead, and a free F, Cl or Br atom has its hydride's shift plus that lowering (an atom's from the DFT code's built-in PBE atom)."}, "check_against_measurements": "This reaction counts as unchecked, as the check had too few cases like it. On 25 measured binding enthalpies of neutral ligands (mostly CO on transition metals, and amines and ethers on group 13), ωB97M-V is off by a mean of 13 kJ/mol (12%), and misses the marks that were set beforehand.", "check_of_the_search": "Of 139 random reactions that were searched again, with 2.5 times the effort and other random starts, 0 of 263 species and 2 of 32 saddles came out over 4 kJ/mol lower. The largest fall in a barrier was 41 kJ/mol (13%). The reaction enthalpies moved by a mean of 0.1 kJ/mol (0.04%). That leaves out 1 whose repeat hadn't ended.", "products_less_reactants": {"enthalpy_at_298_K_kJ_per_mol": {"ωB97M-V": 31.7, "PBE0-D3(BJ)": 35.5, "r²SCAN-D4": 33.8, "ωB97M(2)": 30.0, "CCSD(T)": 28.5}, "agreement": "The 5 values agree on its sign. They span 7 kJ/mol, or 22% of ωB97M-V's.", "its_parts_kJ_per_mol": {"ωB97M-V electronic energy": 37.8, "spin–orbit shift": -0.2, "PBE0-D3(BJ) zero-point energy": -5.0, "heating to 298 K": -0.8}, "PBE0-D3(BJ)_entropy_at_298_K_J_per_mol_K": 125, "ωB97M-V_Gibbs_energy_at_1_bar_kJ_per_mol": {"298 K": -5, "500 K": -33, "700 K": -59}, "D3(BJ)_dispersion's_part_of_PBE0's_value_kJ_per_mol": 12.7}, "the_broken_bond_in_PBE0-D3(BJ)": {"ligand": "C2H4", "binds": "not bonded to the centre", "distances_Å": {"Sn–C": [2.902, 3.003]}, "sum_of_those_bonds'_orders": 0.27, "ligand's_intrinsic_charge_e": 0.13, "ligand's_Bader_charge_e": 0.08, "electronic_energy_to_part_the_unrelaxed_fragments_kJ_per_mol": 43, "their_relaxation_afterwards_kJ_per_mol": {"the rest": -1, "the ligand": -1}}, "ceilings_on_the_rate": {"method": "A rough ceiling, as no path was searched: the equilibrium constant, times the rate at which the two products would rejoin if every collision of hard spheres 5 Å across did so, and at most kT/h. A barrier to rejoining, a change of spin or the need to line up makes the real rate lower, perhaps by powers of ten. It's the forward rate alone, in the high-pressure limit, so a small molecule at a reactor's pressure can be far slower, and a surface far faster. The rates aren't checked against measurements, and an error of 10 kJ/mol changes one 8-fold at 300 °C. The methods share their entropies, whose error can be tenfold too, and isn't in the spread.", "200 °C": {"log10_of_the_rate_per_s": {"ωB97M-V": 13.0, "PBE0-D3(BJ)": 12.7, "r²SCAN-D4": 12.9, "ωB97M(2)": 13.0, "CCSD(T)": 13.0}, "spread_across_methods_in_powers_of_ten": 0.3, "at the cap that kT/h sets": ["ωB97M-V", "ωB97M(2)", "CCSD(T)"]}, "300 °C": "In every method it's at the cap that kT/h sets, 10^13.1 per s, so the energies don't limit it.", "400 °C": "In every method it's at the cap that kT/h sets, 10^13.1 per s, so the energies don't limit it."}, "species": [{"species": "SnCl2(C2H4)", "name": "dichloro(ethylene)tin", "formula": "C2H4Cl2Sn", "spin": "singlet", "starts_relaxed": {"by the learned potential": 48, "by DFT, until clearly higher": 3}, "in_PBE0-D3(BJ)": {"bonds_to_the_centre": [{"ligand": "Cl", "count": 2, "distances_Å": {"Sn–Cl": 2.394}, "bond_order": 0.85, "relaxed_force_constant_N_per_m": 166, "ligand's_intrinsic_charge_e": -0.43}, {"ligand": "C2H4", "count": 1, "binds": "not bonded to the centre", "distances_Å": {"Sn–C": [2.902, 3.003]}, "sum_of_those_bonds'_orders": 0.27, "ligand's_intrinsic_charge_e": 0.13}], "angles_degrees": {"Cl–Sn–Cl": [98]}, "centre's_charge_e": {"intrinsic": 0.74, "Bader": 1.19}, "dipole_moment_D": 4.1, "highest_filled_level_eV": -7.47, "orbital_gap_eV": 5.27, "zero_point_energy_kJ_per_mol": 144.1, "entropy_at_298_K_J_per_mol_K": 400, "strongest_harmonic_infrared_bands_[cm⁻¹,km/mol]": [[137, 14], [321, 81], [337, 43], [1008, 47], [1034, 98]], "atoms_Å": "Sn 0.000 0.000 0.000; Cl 1.728 1.650 -0.147; Cl -1.873 1.438 -0.395; C -0.690 0.142 2.815; C -0.037 1.301 2.707; H -1.739 0.062 2.549; H -0.212 -0.743 3.219; H 1.003 1.397 2.990; H -0.524 2.188 2.318"}}, {"species": "SnCl2", "name": "tin dichloride", "formula": "Cl2Sn", "spin": "singlet", "spins_tried": ["singlet", "triplet"], "starts_relaxed": {"by the learned potential": 14, "by DFT, until clearly higher": 6}, "in_PBE0-D3(BJ)": {"bonds_to_the_centre": [{"ligand": "Cl", "count": 2, "distances_Å": {"Sn–Cl": 2.364}, "bond_order": 0.95, "relaxed_force_constant_N_per_m": 193, "ligand's_intrinsic_charge_e": -0.39}], "angles_degrees": {"Cl–Sn–Cl": [98]}, "centre's_charge_e": {"intrinsic": 0.79, "Bader": 1.21}, "dipole_moment_D": 3.18, "highest_filled_level_eV": -8.05, "orbital_gap_eV": 4.89, "zero_point_energy_kJ_per_mol": 4.9, "entropy_at_298_K_J_per_mol_K": 305, "strongest_harmonic_infrared_bands_[cm⁻¹,km/mol]": [[120, 3], [339, 99], [357, 48]], "atoms_Å": "Sn 0.000 0.000 0.000; Cl -2.146 -0.925 0.359; Cl 0.854 -1.678 -1.430"}}, {"species": "C2H4", "name": "ethylene", "formula": "C2H4", "smiles": "C=C", "spin": "singlet"}], "notes_on_the_results": {"remarks": ["In the lowest form found, C2H4 is only loosely held, over 1.3 times the sum of the covalent radii from the centre."]}, "run_times": ["search over shapes, conformers and spins, with the learned potential OrbMol-v2, 3 runs (3 to 9 atoms): 10 to 62 s each on 4 vCPUs (AMD EPYC, Intel Xeon).", "PBE0-D3(BJ) relaxations and vibrations, in the DFT code, 3 runs (3 to 9 atoms): 10 to 451 s each on 4 vCPUs (AMD EPYC).", "single points in four functionals, with PBE0's charges and bond orders, in the DFT code, 3 runs (3 to 9 atoms): 16 to 115 s each on 4 vCPUs (AMD EPYC).", "PBE0 single points without and with spin–orbit coupling, in the DFT code, 3 runs (3 to 9 atoms): 3 to 13 s each on 4 vCPUs (AMD EPYC).", "CCSD(T) in a triple-zeta basis, and MP2 in a quadruple-zeta one, in the DFT code (9 atoms): 36 s on 16 vCPUs (AMD EPYC).", "CCSD(T) in a triple-zeta basis, and MP2 in a quadruple-zeta one, in the DFT code (3 atoms): 8 s on 8 vCPUs (AMD EPYC).", "CCSD(T) in a triple-zeta basis, and MP2 in a quadruple-zeta one, in the DFT code (6 atoms): 5 s on 4 vCPUs (AMD EPYC).", "PBE0-D3(BJ) single points of the two unrelaxed fragments, in the DFT code (3 atoms): 9 s on 4 vCPUs (AMD EPYC)."]}